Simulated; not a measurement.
{"formula": "P4O3S6", "space_group": "P2_1/m", "property": "Bader charges", "method": {"name": "r²SCAN+rVV10, with Bader's analysis of the density", "program": "our DFT code", "known_error": "In our tests on over 100 crystals, our DFT code's and VASP's mean charges of an element differed by 0.01 e in the median, and by about 0.3 e at most, in perchlorates, where our DFT code's match a calculation with all the electrons."}, "notes": ["Sites are numbered by element in the order of the structure's list, and are given only where an element's atoms differ by 0.05 e or more.", "A Bader charge is not an oxidation state: in a salt it's usually smaller, and in an alloy it also counts how the atoms share the space.", "Our own script averages the atoms' charges, and gives any maximum of the density on a bond between two like atoms of a non-metal or metalloid to those atoms.", "The remaining notes are on the crystal's structure and ground state.", "In a crystal of molecules, the gap in r²SCAN+rVV10 was typically 35 to 45% narrower than by G₀W₀ in our tests."], "values": {"mean_charges_e": {"P": 2.32, "O": -1.58, "S": -0.76}, "charges_of_unlike_sites_e": {"P1": 2.82, "P2": 0.86, "P3": 2.8, "S1": -0.57, "S2": -0.96, "S3": -0.94, "S4": -0.58}, "mean_basin_volumes_Å3": {"P": 9.7, "O": 14.6, "S": 31.7}}, "structure": {"cell": {"a": 6.554, "b": 12.172, "c": 7.035, "beta": 103.55}, "sites": [["P", "2e", 0.2022, 0.25, 0.31], ["P", "2e", 0.7121, 0.25, 0.5306], ["P", "4f", 0.319, 0.1287, 0.682], ["O", "2e", 0.2994, 0.25, 0.7707], ["O", "4f", 0.2003, 0.1473, 0.4553], ["S", "2e", 0.497, 0.25, 0.2508], ["S", "2e", 0.9768, 0.25, 0.0868], ["S", "4f", 0.2058, 0.0144, 0.8063], ["S", "4f", 0.366, 0.6102, 0.3167]], "relaxed_in": "r²SCAN+rVV10", "starting_structure": "a calculated one from the Materials Project"}, "ground_state": {"method": "r²SCAN+rVV10", "program": "our DFT code", "energy_above_hull_meV_per_atom": 12, "magnetic_order": "none"}, "run_times": {"this_property": ["Our DFT code, r²SCAN+rVV10 single point with Bader charges (26 atoms, 90 k-points): 29 s on 16 vCPUs (AMD EPYC)."]}}